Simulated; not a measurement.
{"title": "On MgCl₂(10-14), one Mg atom takes 1 dmpe", "sort": "ligand addition", "process": "A model of a step in thermal atomic layer etching. Materials and reagents are varied systematically, so this pair needn't be a known or workable etch.", "surface": "MgCl₂(10-14). The reacting atom is one of the top Mg atoms, chosen for its low coordination. It starts with 5 Cl as neighbours, of which no Cl is terminal.", "notation": "Each energy is that of its equation's right side less the left, so it's negative where energy is released. What isn't in square brackets is a gas. dmpe is 1,2-bis(dimethylphosphino)ethane.", "series": [{"series": "On chlorides, heavier halides and chlorinated surfaces, a metal atom takes 1 dmpe", "what_changes": "the surface", "here": "MgCl₂(10-14)"}, {"series": "On the (10-14) face of a dichloride of the CdCl₂ type, a metal atom takes 1 dmpe", "what_changes": "the compound", "here": "MgCl₂"}, {"series": "On MgCl₂(10-14), one Mg atom takes 1 of a neutral base", "what_changes": "the ligand", "here": "dmpe"}], "method": {"slab": "The slab was cut from the crystal, at r²SCAN+rVV10's lattice, as a stoichiometric and nonpolar one whose ending the learned potential PET-MAD chose. Both its sides were relaxed in r²SCAN+rVV10 before its lowest atoms were held. For this record DFT relaxed all but the 18 held atoms of the slab's 72 (Mg₂₄Cl₄₈), in a periodic cell of 13.03 by 13.03 Å at 113° (1.56 nm²) that is 27.5 Å high.", "dft": "Plane-wave PAW DFT in our DFT code, with a cutoff of 570 eV (around which the plane waves fade out), the Γ point alone, Gaussian smearing of 0.02 eV and a dipole correction. Each gas is one molecule in a box, at the same cutoff. Structures were converged on r²SCAN+rVV10's own forces, to 0.03 eV/Å unless a doubt says otherwise, by our optimiser, in which a learned potential only chooses the next point. Each energy is then a single point with a search for lower electronic states, magnetic ones included. The values in HSE06-D3(BJ), rev-vdW-DF2, RPBE and ωB97M-V are such single points on r²SCAN+rVV10's structures, and not those methods' own minima or saddles. RPBE has no dispersion term, so can put a state that dispersion binds, as it does a large adsorbed molecule, far too high.", "search": "Each changed surface was searched with the potential PET-MAD-S 1.6, learned from r²SCAN without spin, with D3(BJ) added, in 144 to 480 relaxations from random starts, short hot dynamics, ligands placed anew and hops of anions. Only forms in which every ligand is whole and bonded to the reacting atom, and no other metal atom has moved by over 1.6 Å, were counted. Those counts include a deeper search, from new starts and with more moves of anions, for the surface without its Mg atom and 2 Cl. The vacancy was also searched without the limit on moves, which gained 0.1 eV at most. Molecules' shapes and spins were searched with the learned potential OrbMol-v2. DFT relaxed the lowest one or few of each, and its own lowest is given. A lower form may exist.", "crystal": "The bulk crystal is MgCl₂ in the space group R-3m, relaxed in r²SCAN+rVV10, with a 7×7×7 mesh of k-points."}, "known_errors": ["This sort of step hasn't been checked against measurements on surfaces.", "A search with twice the effort and another seed led DFT to a form of one of the changed surfaces over 0.1 eV lower in 11 of 46 repeated cases (by up to 1.33 eV). Those repeats were made without any deeper search. On halides, slabs with 1.5 to 2.1 times the atoms changed 12 cases' energies by 0.076 eV on average (2.1% of their mean size), and by at most 0.22. VASP, on the same structures and where it found the same total moments, changed 26 cases' energies by 0.035 eV on average (1.3% of their mean size), and by at most 0.18. A finer k-mesh changed 24 cases' energies by 0.007 eV on average (0.2% of their mean size), and by at most 0.08.", "With two or more ligands on the atom, one search alone can miss a far lower form. ", "Molecules and crystals passed our check of the changes between like cases, against measured or tabulated enthalpies, which include the vibrations that these energies lack. r²SCAN+rVV10's mean errors, with their shares of the enthalpies' mean size, were 0.17 eV (5%) for 19 sublimations of halides, 0.10 eV (9%) for 13 gaseous dimers and adducts, 0.31 eV (33%) for 9 gas reactions that each exchange two to four F for Cl (half of it from InF₃ alone) and 0.33 eV (35%) for 4 reactions that form gaseous acetylacetonates. In the first two groups its values mostly lie above the enthalpies. On r²SCAN+rVV10's structures the four shares were 4, 8, 50 and 52% in HSE06-D3(BJ); 11, 10, 39 and 46% in rev-vdW-DF2; 43, 42, 41 and 53% in RPBE; 4, 5, 35 and 24% in ωB97M-V.", "Energies are electronic ones, extrapolated to no smearing, with no zero-point, thermal or entropy terms and no spin–orbit coupling. They hold for this slab and coverage, and the slab's size wasn't varied for this case.", "These are differences between minima. No barrier was calculated, nor any decomposition of the ligands, and each gas is the one written molecule, though some would condense or form larger ones."], "values": [{"quantity": "energy to take up the last ligand", "definition": "[the starting surface] + dmpe → [the surface with 1 dmpe on its Mg atom]", "eV": {"r²SCAN+rVV10": -1.85, "HSE06-D3(BJ)": -2.06, "rev-vdW-DF2": -1.68, "RPBE": -0.61, "ωB97M-V": -1.9}, "agreement": "The 4 methods with dispersion agree on the sign, and span 0.38 eV, or 21% of r²SCAN+rVV10's value. RPBE, without dispersion, has the same sign as r²SCAN+rVV10."}, {"quantity": "energy for the atom to leave with its ligands", "definition": "[the surface with 1 dmpe on its Mg atom] → [the surface without its Mg atom and 2 Cl] + MgCl₂(dmpe)", "eV": {"r²SCAN+rVV10": 3.35, "HSE06-D3(BJ)": 3.58, "rev-vdW-DF2": 3.08, "RPBE": 1.21, "ωB97M-V": 3.54}, "agreement": "The 4 methods with dispersion agree on the sign, and span 0.50 eV, or 15% of r²SCAN+rVV10's value. RPBE, without dispersion, has the same sign as r²SCAN+rVV10."}, {"quantity": "energy for the atom to leave as its plain halide", "definition": "[the starting surface] → [the surface without its Mg atom and 2 Cl] + MgCl₂", "eV": {"r²SCAN+rVV10": 3.39, "HSE06-D3(BJ)": 3.48, "rev-vdW-DF2": 3.07, "RPBE": 1.98, "ωB97M-V": 3.39}, "agreement": "The 4 methods with dispersion agree on the sign, and span 0.41 eV, or 12% of r²SCAN+rVV10's value. RPBE, without dispersion, has the same sign as r²SCAN+rVV10."}, {"quantity": "energy of the whole removal from this site", "definition": "[the starting surface] + dmpe → [the surface without its Mg atom and 2 Cl] + MgCl₂(dmpe)", "eV": {"r²SCAN+rVV10": 1.5, "HSE06-D3(BJ)": 1.52, "rev-vdW-DF2": 1.4, "RPBE": 0.61, "ωB97M-V": 1.64}, "agreement": "The 4 methods with dispersion agree on the sign, and span 0.24 eV, or 16% of r²SCAN+rVV10's value. RPBE, without dispersion, has the same sign as r²SCAN+rVV10."}, {"quantity": "energy of the whole removal from the bulk crystal", "definition": "[one Mg atom's share of the bulk crystal] + dmpe → MgCl₂(dmpe)", "eV": {"r²SCAN+rVV10": 0.83, "HSE06-D3(BJ)": 0.83, "rev-vdW-DF2": 0.75, "RPBE": 0.15, "ωB97M-V": 0.95}, "agreement": "The 4 methods with dispersion agree on the sign, and span 0.20 eV, or 24% of r²SCAN+rVV10's value. RPBE, without dispersion, has the same sign as r²SCAN+rVV10."}], "states": {"about": "All of these are r²SCAN+rVV10's, unless a key names another method. An atom's number is its place in the cell, and a bonded neighbour is any atom within about 1.3 times the sum of the covalent radii. A slab's gap and edges are those of the whole thin slab at its k-points, surface states and underside included, so they aren't the material's own. Where a molecule has no bound empty level, its LUMO is a state of its box. The dipole is the whole cell's, and is positive where its positive end is on top. Numbers differ from state to state. Positions are those of the reacting atom, its ligands and their bonded neighbours, or of the atoms around a vacancy, with the vacuum along +z.", "each": [{"state": "the starting surface", "formula": "Mg₂₄Cl₄₈", "bonded_neighbours_Å": {"Mg24": "Cl66 2.39, Cl61 2.39, Cl48 2.44, Cl58 2.56, Cl59 2.56"}, "bonds_that_tie_it_to_the_surface_Å": {"Mg24": [2.39, 2.39, 2.44, 2.56, 2.56]}, "bader_charges_e": {"Mg24": 1.74}, "gap_eV": {"r²SCAN+rVV10": 6.11, "HSE06-D3(BJ)": 6.69}, "band_edges_from_the_vacuum_eV": {"r²SCAN+rVV10": {"highest_filled": -7.84, "lowest_empty": -1.73}, "HSE06-D3(BJ)": {"highest_filled": -8.43, "lowest_empty": -1.74}}, "dipole_e_Å": 0.01, "positions_Å": "Mg24 9.83 1.74 13.87; Cl48 9.98 1.96 11.45; Cl58 9.31 4.24 13.98; Cl59 12.34 2.24 13.98; Cl61 10.53 -0.49 14.39; Cl66 7.51 1.51 14.39"}, {"state": "the surface with 1 dmpe on its Mg atom", "formula": "Mg₂₄P₂C₆H₁₆Cl₄₈", "other_starts_relaxed_by_dft_lie_higher_by_eV": [0.06], "bonded_neighbours_Å": {"Mg24": "Cl66 2.42, Cl61 2.46, Cl48 2.54, Cl58 2.56, Cl59 2.63, P78 2.66"}, "bonds_that_tie_it_to_the_surface_Å": {"Mg24": [2.42, 2.46, 2.54, 2.56, 2.63]}, "ligands'_bonds_to_metal_atoms_Å": ["dmpe: P73–Mg23 2.67, P78–Mg24 2.66"], "rise_from_its_starting_place_Å": 0.23, "bader_charges_e": {"Mg24": 1.73, "P73": 1.53, "P78": 1.54, "sum over the ligands": 0.05}, "gap_eV": {"r²SCAN+rVV10": 5.28, "HSE06-D3(BJ)": 5.73}, "band_edges_from_the_vacuum_eV": {"r²SCAN+rVV10": {"highest_filled": -5.78, "lowest_empty": -0.5}, "HSE06-D3(BJ)": {"highest_filled": -6.3, "lowest_empty": -0.57}}, "dipole_e_Å": 1.14, "positions_Å": "Mg23 6.89 3.85 14.16; Mg24 9.86 1.80 14.10; Cl48 10.00 1.96 11.57; Cl58 9.44 4.33 13.97; Cl59 12.45 2.21 13.98; Cl61 10.57 -0.55 14.29; Cl66 7.47 1.52 14.29; P73 7.31 4.64 16.67; C74 5.76 5.12 17.50; C75 8.31 6.16 16.83; C76 8.05 3.56 17.98; C77 9.54 3.25 17.86; P78 10.03 1.85 16.75; C79 9.11 0.44 17.47; C80 11.73 1.54 17.37; H81 5.94 5.49 18.51; H82 5.27 5.90 16.91; H83 5.08 4.26 17.54; H84 9.28 6.03 16.36; H85 8.44 6.44 17.88; H86 7.80 6.97 16.30; H87 7.46 2.64 18.01; H88 7.88 4.07 18.93; H89 9.92 2.99 18.85; H90 10.11 4.13 17.53; H91 9.54 -0.48 17.07; H92 9.17 0.44 18.56; H93 8.07 0.49 17.15; H94 11.74 1.42 18.46; H95 12.11 0.64 16.91; H96 12.38 2.38 17.10"}, {"state": "dmpe", "formula": "P₂C₆H₁₆", "bader_charges_e": {"P6": 1.57}}, {"state": "the surface without its Mg atom and 2 Cl", "formula": "Mg₂₃Cl₄₆", "bonded_neighbours_Å": {"Cl46": "Mg20 2.39, Mg17 2.39", "Cl63": "Mg23 2.30, Mg17 2.50", "Cl57": "Mg15 2.29, Mg20 2.50", "Mg17": "Cl46 2.39, Cl63 2.50, Cl49 2.51, Cl56 2.58, Cl44 2.59, Cl32 2.61", "Mg23": "Cl63 2.30, Cl62 2.34, Cl56 2.39, Cl54 2.40", "Mg15": "Cl57 2.29, Cl59 2.34, Cl47 2.39, Cl58 2.40", "Cl56": "Mg23 2.39, Mg14 2.50, Mg17 2.58", "Mg14": "Cl44 2.46, Cl31 2.47, Cl40 2.47, Cl56 2.50, Cl41 2.53, Cl54 2.54"}, "gap_eV": {"r²SCAN+rVV10": 5.61, "HSE06-D3(BJ)": 6.21}, "dipole_e_Å": 0.23, "positions_Å": "Mg14 6.40 6.47 11.41; Mg15 13.34 -0.01 13.90; Mg17 9.42 4.27 11.63; Mg23 6.79 4.21 13.86; Cl46 9.98 1.95 11.47; Cl56 6.86 4.01 11.48; Cl57 12.39 2.07 14.11; Cl63 9.07 4.16 14.10"}, {"state": "MgCl₂(dmpe)", "formula": "MgP₂C₆H₁₆Cl₂", "bonded_neighbours_Å": {"Mg1": "Cl2 2.24, Cl3 2.27, P9 2.63, P4 2.65"}, "bader_charges_e": {"Mg1": 1.69, "Cl2": -0.88, "Cl3": -0.87, "P4": 1.53, "P9": 1.54}, "homo_lumo_gap_eV": {"r²SCAN+rVV10": 5.25, "HSE06-D3(BJ)": 5.8}, "positions_Å": "Mg1 9.59 7.79 8.36; Cl2 9.54 8.21 6.16; Cl3 9.27 6.13 9.87; P4 8.45 9.71 9.77; C5 7.53 11.14 9.12; C6 7.39 9.11 11.13; C7 9.84 10.53 10.67; C8 10.92 9.52 11.09; P9 11.71 8.70 9.64; C10 12.81 7.48 10.44; C11 12.86 9.97 9.03; H12 6.59 10.79 8.68; H13 8.10 11.62 8.33; H14 7.30 11.87 9.90; H15 7.14 9.90 11.83; H16 7.91 8.30 11.65; H17 6.48 8.68 10.70; H18 9.45 11.06 11.54; H19 10.26 11.28 10.00; H20 10.49 8.72 11.70; H21 11.69 10.01 11.70; H22 13.44 7.94 11.20; H23 12.19 6.70 10.88; H24 13.44 7.02 9.68; H25 12.31 10.81 8.61; H26 13.53 10.33 9.81; H27 13.46 9.55 8.22"}, {"state": "MgCl₂", "formula": "MgCl₂", "bonded_neighbours_Å": {"Mg1": "Cl3 2.17, Cl2 2.17"}, "bader_charges_e": {"Mg1": 1.7, "Cl3": -0.85}}]}, "run_times": ["r²SCAN+rVV10 relaxation in our DFT code, with the learned potential PET-MAD choosing the steps, 5 runs (69 to 96 atoms): 32 to 112 s each on 16 vCPUs (AMD EPYC, Intel Xeon).", "r²SCAN+rVV10 single point in our DFT code, with a search for lower electronic states, 5 runs (69 to 96 atoms): 41 to 114 s each on 16 vCPUs (AMD EPYC, AMD EPYC 9755, Intel Xeon 6975P-C).", "search for low forms with the learned potential PET-MAD and D3(BJ), 5 runs (69 to 96 atoms): 631 to 1,214 s each on 16 vCPUs (AMD EPYC, Intel Xeon).", "search for low forms with the learned potential PET-MAD and D3(BJ) (72 atoms): 711 s on 32 vCPUs (AMD EPYC).", "rev-vdW-DF2 single point in our DFT code, with a search for lower electronic states, 4 runs (69 to 96 atoms): 30 to 82 s each on 16 vCPUs (AMD EPYC, AMD EPYC 9755).", "RPBE single point in our DFT code, with a search for lower electronic states, 4 runs (69 to 96 atoms): 20 to 55 s each on 16 vCPUs (AMD EPYC, AMD EPYC 9755).", "HSE06-D3(BJ) single point in our DFT code, with a search for lower electronic states, 3 runs (69 to 72 atoms): 12 to 16 s each on one H200.", "ωB97M-V single point in our DFT code, with a search for lower electronic states, 3 runs (69 to 72 atoms): 26 to 29 s each on one H200.", "HSE06-D3(BJ) single point in our DFT code, with a search for lower electronic states (96 atoms): 15 s on one H100.", "ωB97M-V single point in our DFT code, with a search for lower electronic states (96 atoms): 27 s on one H100.", "search for a molecule's low forms with the learned potential OrbMol-v2, 3 runs (3 to 27 atoms): 8 to 84 s each on 8 vCPUs (AMD EPYC, Intel Xeon).", "r²SCAN+rVV10 relaxation of a molecule in our DFT code, with the learned potential OrbMol-v2 choosing the steps, 3 runs (3 to 27 atoms): 14 to 96 s each on 16 vCPUs (AMD EPYC, Intel Xeon).", "r²SCAN+rVV10 single point of a molecule in our DFT code, with a search for lower electronic states, 2 runs (24 to 27 atoms): 84 to 134 s each on 16 vCPUs (AMD EPYC 9755, Intel Xeon).", "rev-vdW-DF2 single point of a molecule in our DFT code, with a search for lower electronic states, 2 runs (24 to 27 atoms): 66 to 72 s each on 16 vCPUs (Intel Xeon).", "RPBE single point of a molecule in our DFT code, with a search for lower electronic states, 2 runs (24 to 27 atoms): 18 to 31 s each on 16 vCPUs (AMD EPYC, Intel Xeon).", "HSE06-D3(BJ) single point of a molecule in our DFT code, with a search for lower electronic states (24 atoms): 12 s on one H100.", "ωB97M-V single point of a molecule in our DFT code, with a search for lower electronic states, 2 runs (24 to 27 atoms): 19 to 22 s each on one H100.", "HSE06-D3(BJ) single point of a molecule in our DFT code, with a search for lower electronic states (27 atoms): 121 s on 16 vCPUs (AMD EPYC 9755).", "r²SCAN+rVV10 single point of a molecule in our DFT code, with a search for lower electronic states (3 atoms): 36 s on 8 vCPUs (AMD EPYC).", "rev-vdW-DF2 single point of a molecule in our DFT code, with a search for lower electronic states (3 atoms): 24 s on 8 vCPUs (AMD EPYC).", "RPBE single point of a molecule in our DFT code, with a search for lower electronic states (3 atoms): 12 s on 8 vCPUs (AMD EPYC).", "HSE06-D3(BJ) single point of a molecule in our DFT code, with a search for lower electronic states (3 atoms): 25 s on 8 vCPUs (AMD EPYC).", "ωB97M-V single point of a molecule in our DFT code, with a search for lower electronic states (3 atoms): 52 s on 8 vCPUs (AMD EPYC).", "r²SCAN+rVV10 single point of the bulk crystal in our DFT code, with a search for lower electronic states (3 atoms): 4 s on 16 vCPUs (AMD EPYC).", "rev-vdW-DF2 single point of the bulk crystal in our DFT code, with a search for lower electronic states (3 atoms): 4 s on 16 vCPUs (AMD EPYC).", "RPBE single point of the bulk crystal in our DFT code, with a search for lower electronic states (3 atoms): 4 s on 16 vCPUs (AMD EPYC).", "HSE06-D3(BJ) single point of the bulk crystal in our DFT code, with a search for lower electronic states (3 atoms): 69 s on 16 vCPUs (AMD EPYC).", "ωB97M-V single point of the bulk crystal in our DFT code, with a search for lower electronic states (3 atoms): 16 s on one H200."]}